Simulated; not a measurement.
{"formula": "GaAl4Sb5", "space_group": "Imm2", "property": "Seebeck coefficient against doping and temperature", "of": {"carriers": "holes"}, "method": {"name": "Boltzmann equation at a constant relaxation time, on HSE06's bands with spin–orbit coupling, as our own script fitted them to its levels and r²SCAN's", "program": "The DFT code and BoltzTraP2 26.3.1", "known_error": "In our only tests with gaps over 1 eV in r²SCAN, on three oxides and TiCoSb, whose gaps reach 2.2 eV, it fell short of all 14 measured coefficients, typically by a third. Our checks add no k-points between the lines that a note describes, so a value can occasionally be off by several times what they show, above all where many bands cross near an edge, as in a supercell."}, "notes": ["Each mass is that of one parabolic band with as many holes and the same conductivity or Seebeck coefficient.", "The values without an axis are for grains of all orientations side by side.", "While one sign of carrier conducts, the coefficient depends on how the relaxation time changes with energy, and not on its length. The second set of values has scattering in proportion to the density of states, which in doped crystals missed measurements by more, nearly always falling short, and sometimes had the wrong sign.", "The highest power factor is sought among the dopings of 10¹⁷ to 10²¹ per cm³ that give the coefficient the carriers' own sign, and leave the Fermi level within 0.5 eV of the gap.", "Doping only moves the Fermi level in the static crystal's bands, which is crude at 10²¹ per cm³. Phonon drag and polarons are left out, and whether the crystal can be so doped or so heated isn't calculated.", "The remaining notes are on the crystal's structure and ground state.", "The gap in r²SCAN+rVV10 is typically 20 to 30% too narrow, by our tests.", "With spin–orbit coupling a gap in r²SCAN+rVV10 is usually too narrow, so it needn't be nearer the real one than the gap without."], "structure": {"cell": {"a": 4.35, "b": 21.729, "c": 6.142}, "sites": [["Ga", "2a", 0, 0, 0], ["Al", "4d", 0, 0.1996, 0.0005], ["Al", "4d", 0, 0.4004, 0.0001], ["Sb", "2b", 0, 0.5, 0.7476], ["Sb", "4d", 0, 0.0994, 0.7503], ["Sb", "4d", 0, 0.2999, 0.7506]], "relaxed_in": "r²SCAN+rVV10", "starting_structure": "a calculated one from the Materials Project"}, "values": {"net_doping_per_cm3": [1e+18, 1e+19, 1e+20, 1e+21], "seebeck_coefficient_microvolt_per_K": {"300 K": [423, 232, 83, 27], "600 K": [522, 326, 150, 53], "900 K": [583, 387, 202, 80]}, "seebeck_coefficient_with_scattering_by_density_of_states_microvolt_per_K": {"300 K": [366, 180, 46, 7], "600 K": [459, 264, 94, 17], "900 K": [514, 318, 136, 29]}, "seebeck_coefficient_by_axis_microvolt_per_K": {"a": {"300 K": [427, 235, 84, 27], "600 K": [524, 328, 152, 54], "900 K": [586, 389, 205, 81]}, "b": {"300 K": [419, 229, 82, 24], "600 K": [518, 323, 147, 48], "900 K": [579, 382, 198, 74]}, "c": {"300 K": [424, 233, 83, 30], "600 K": [522, 327, 151, 58], "900 K": [585, 388, 204, 83]}}, "conductivity_over_relaxation_time_1e18_per_ohm_m_s": {"300 K": [0.077, 0.77, 7.1, 52], "600 K": [0.072, 0.71, 6.7, 51], "900 K": [0.067, 0.66, 6.3, 50]}, "conductivity_over_relaxation_time_by_axis_1e18_per_ohm_m_s": {"a": {"300 K": [0.075, 0.75, 7.0, 53], "600 K": [0.071, 0.71, 6.7, 53], "900 K": [0.067, 0.66, 6.4, 52]}, "b": {"300 K": [0.081, 0.79, 7.2, 49], "600 K": [0.073, 0.73, 6.8, 47], "900 K": [0.067, 0.66, 6.3, 46]}, "c": {"300 K": [0.076, 0.76, 7.1, 53], "600 K": [0.071, 0.71, 6.7, 53], "900 K": [0.067, 0.66, 6.4, 52]}}, "undoped_seebeck_coefficient_microvolt_per_K": {"600 K": -220, "900 K": -144}, "undoped_seebeck_coefficient_with_scattering_by_density_of_states_microvolt_per_K": {"600 K": 221, "900 K": 248}, "undoped_seebeck_coefficient_by_axis_microvolt_per_K": {"a": {"600 K": -442, "900 K": -288}, "b": {"600 K": 71, "900 K": 13}, "c": {"600 K": -186, "900 K": -102}}, "undoped_conductivity_over_relaxation_time_1e18_per_ohm_m_s": {"600 K": 1.1e-05, "900 K": 0.0019}, "undoped_conductivity_over_relaxation_time_by_axis_1e18_per_ohm_m_s": {"a": {"600 K": 1.4e-05, "900 K": 0.0023}, "b": {"600 K": 9.1e-06, "900 K": 0.0016}, "c": {"600 K": 1.1e-05, "900 K": 0.0018}}, "undoped_carriers_of_each_sign_per_cm3": {"600 K": 67000000000000.0, "900 K": 1.3e+16}, "fermi_level_below_the_valence_band_top_eV": {"300 K": [-0.06, 0.01, 0.13, 0.45], "600 K": [-0.18, -0.05, 0.1, 0.44], "900 K": [-0.32, -0.14, 0.07, 0.43]}, "conductivity_mass_in_electron_masses": {"300 K": [0.36, 0.37, 0.4, 0.55], "600 K": [0.39, 0.39, 0.42, 0.55], "900 K": [0.42, 0.43, 0.44, 0.56]}, "seebeck_mass_in_electron_masses": {"300 K": [0.58, 0.59, 0.62, 0.9], "600 K": [0.62, 0.63, 0.66, 0.9], "900 K": [0.67, 0.67, 0.7, 0.92]}, "highest_power_factor_over_relaxation_time_1e10_W_per_m_K2_s": {"300 K": 5.3, "600 K": 16, "900 K": null}, "doping_at_that_power_factor_per_cm3": {"300 K": 4e+19, "600 K": 2e+20, "900 K": null}, "seebeck_coefficient_at_that_power_factor_microvolt_per_K": {"300 K": 126, "600 K": 115, "900 K": null}, "with_a_coefficient_of_at_least_100_microvolt_per_K": {"highest_power_factor_over_relaxation_time_1e10_W_per_m_K2_s": {"900 K": 32}, "doping_at_that_power_factor_per_cm3": {"900 K": 6e+20}, "seebeck_coefficient_at_that_power_factor_microvolt_per_K": {"900 K": 100}}, "gap_of_these_bands_eV": 1.38}, "ground_state": {"method": "r²SCAN+rVV10", "program": "dft", "energy_above_hull_meV_per_atom": 1, "magnetic_order": "none"}, "notes_on_the_results": {"notes": ["The bands are r²SCAN's, corrected by a fit to HSE06's own levels at 39 k-points. Near the edges the fit misses a point that is left out of it by about 6 meV, on average.", "The bands have a gap of 1.38 eV, against a gap of 1.10 eV in r²SCAN with spin–orbit coupling.", "Within 0.3 eV of their top, the valence bands have maxima at Γ (one valley, shared by 2 bands).", "The sums count the calculated bands' states within 1.2 eV of the band edges, with BoltzTraP2's limit on the Fermi function's argument (fd._FD_XMAX) set to 60. For the second set, our script finds the mean squared velocity at each energy in bins of 0.005 meV, on up to eight randomly shifted k-meshes.", "BoltzTraP2 interpolated the bands from 801 k-points that symmetry leaves distinct, and misses further points near the edges by about 1 meV. The crystal's lattice planes lie up to 10.9 Å apart, so each k-point near a band edge was put on a line of 16 across the zone, at right angles to those planes. As a check, the sums were repeated with lines of half as many, and with a Fourier series that is smoother from one line to the next, each time with other random shifts. That changes the given tables of Seebeck coefficients and conductivities by 4% or less, with a coefficient's size taken as at least 86 μV/K and at most 500. Any that it changes by over 5%, or doesn't give, is null, as is an axis's coefficient wherever its conductivity is. So is any mass or power factor that rests on one, or itself changes by over 10%, or whose best doping isn't settled.", "The undoped values hang on the gap, and the coefficient above all on the assumption that electrons and holes have the same relaxation time. At 600 and 900 K the two sets disagree even in its sign, so the bands alone don't settle it. At 600 and 900 K they hold only for a perfect crystal, since a real one's defects can outnumber so few carriers. At 300 K so few carriers cross the gap that they aren't given."]}, "run_times": {"this_property": ["r²SCAN single point, 2 runs (10 atoms): 7 s (36 k-points) and 18 s (200 k-points) on 4 vCPUs (Intel Xeon).", "r²SCAN single point with band energies, 3 runs (10 atoms, 36 k-points): from 9 s (bands at 10 k-points) to 20 s (bands at 62 k-points) on 4 vCPUs (Intel Xeon), summing to 43 s.", "r²SCAN+SOC single point with band energies, 12 runs (10 atoms, 36 k-points): from 7 s (bands at 12 k-points) to 2.8 min (bands at 122 k-points) on 16 vCPUs, summing to 13 min.", "Gaussian-process model of a hybrid's correction to the bands, 3 runs: 1 to 2 s each on 4 vCPUs (AMD EPYC), summing to 5 s.", "HSE06+SOC single point with band energies, 2 runs (10 atoms, 15 k-points, light settings): 4.2 min (bands at 15 k-points) and 12 min (bands at 18 k-points) on 16 vCPUs (Intel Xeon).", "BoltzTraP2, band interpolation and Boltzmann transport, 3 runs (10 atoms, 22 bands): from 70 s to 2.0 min (both of those: 801 irreducible k-points) on 4 vCPUs (AMD EPYC), summing to 4.7 min.", "BoltzTraP2, band interpolation and search for valleys (10 atoms, 22 bands, 318 irreducible k-points): 23 s on 4 vCPUs (AMD EPYC).", "Together these used 8.1 vCPU-hours."]}}